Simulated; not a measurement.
{"formula": "Sr2Rh3IrSb4", "space_group": "P-4m2", "property": "surface energy and work function", "of": {"face": "(1 0 1)", "terminations": ["2 Sr, with IrSb at 1.05 Å beneath it as cut", "RhSb, with RhSb at 0.53 Å and RhSb at 1.57 Å beneath it as cut"]}, "method": {"name": "r²SCAN on a slab", "program": "dft", "known_error": "In our r²SCAN tests, work functions were 0.2 eV too low on average and up to 0.7 (37 faces of 16 crystals), and five elements' mean surface energies within 21% of measurement; compounds' are untested."}, "notes": ["The surface stress is rough: in our test on one face of a metal, it went from 0.8 to 1.9 N/m with the mesh and the thickness.", "The moments are sizes, for each element's outermost atoms, however deep those lie. Each is within a sphere whose radius is about 0.4 of its atom's shortest bond, so a change in that bond at the face changes the value by that alone.", "The cut breaks 15.2 Sr–Sb (3.47 to 3.51 Å), 13.3 Sr–Rh (3.49 to 3.50 Å), 5.7 Rh–Sb (2.63 to 2.66 Å), 3.8 Rh–Ir (3.22 Å), 3.8 Sb–Sb (3.22 Å), 1.9 Ir–Sb (2.66 Å) and 1.9 Sr–Ir (3.49 Å) bonds per nm², for the two new faces together.", "The slab's two sides differ, so its energy and stress are their means, and any pair of numbers is in the order of the terminations.", "The slab is bare and stoichiometric. A learned potential (PET-OMat) chose its cut and starting positions, from which r²SCAN relaxed it, with its middle held. A reconstruction may have been missed, and no other thickness was tried.", "The values leave out spin–orbit coupling.", "The remaining notes are on the crystal's structure and ground state.", "The magnetic orders were compared without spin–orbit coupling, which is strong on Rh, and can change which is lowest."], "caution": "Some of these results are doubtful; see the notes after them.", "values": {"mean_surface_energy_J_per_m2": 0.88, "work_function_eV": [2.17, 4.72], "mean_tensile_surface_stress_averaged_over_directions_N_per_m": 1.1, "outer_atoms_move_out_from_slab_middle_A": [{"Sr": -0.27}, {"Sb": 0.11, "Rh": -0.64}], "moment_within_spheres_of_topmost_atoms_μB": [{"Rh": 0.0}, {"Rh": 0.0}], "their_moment_within_spheres_in_the_crystal_μB": [{"Rh": 0.01}, {"Rh": 0.34}]}, "structure": {"cell": {"a": 4.559, "c": 10.622}, "sites": [["Sr", "2g", 0, 0.5, 0.249], ["Rh", "1a", 0, 0, 0], ["Rh", "2g", 0, 0.5, 0.623], ["Ir", "1b", 0.5, 0.5, 0], ["Sb", "1c", 0.5, 0.5, 0.5], ["Sb", "1d", 0, 0, 0.5], ["Sb", "2g", 0, 0.5, 0.8708]], "relaxed_in": "r²SCAN", "starting_structure": "a calculated one from the Alexandria database", "slab": {"atoms": 60, "thickness_A": 12.6, "surface_cell": {"a": 4.56, "b": 23.12, "gamma": 90.0}}}, "ground_state": {"method": "r²SCAN", "program": "dft", "energy_above_hull_meV_per_atom": 12, "magnetic_order": "antiferromagnetic", "kind_of_order_is_decided_in_this_method": false}, "notes_on_the_results": {"notes": ["The slab loses the crystal's weak moments, of up to 0.34 μB, so its energy is counted from the crystal without them. A run can lose moments even where they would lower its energy, so a slab with moments may be lower.", "Another cut of this face gives 0.86 J/m², as the mean of its two sides.", "The remaining notes are on the crystal's structure and ground state.", "The magnetic order is undecided, since the lowest states are too close to rank with confidence. DFT often gives a metal weak moments that the real one lacks, so this one's may not be real."]}, "run_times": {"this_property": ["The learned potential PET-OMat, first guess at the structure, which DFT may not use (20 atoms): 11 s on 4 vCPUs (AMD EPYC).", "The learned potential PET-OMat, screening and relaxations of candidate slabs, 3 runs (at most 96 atoms): from 57 s (1 face) to 3.0 min (9 faces) on 16 vCPUs (AMD EPYC), summing to 5.0 min.", "r²SCAN relaxation in a fixed cell, 8 runs (spin-polarised, cell with vacuum): from 89 s (20 atoms, 64 k-points, 5 steps) to 7.5 min (60 atoms, 16 k-points, 5 steps) on 16 vCPUs, summing to 40 min.", "r²SCAN single point, 11 runs: from 37 s (20 atoms, 540 k-points) to 7.6 min (40 atoms, 288 k-points, spin-polarised) on 16 vCPUs, summing to 41 min.", "Together these used 23 vCPU-hours.", "These runs were for 5 cuts of its faces together."]}}